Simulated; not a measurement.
{"formula": "Ca2CoF6", "space_group": "P2_1/c", "property": "magnetic ground state among collinear orders", "method": {"name": "r²SCAN+U (U = 2.3 eV on Co)", "program": "dft", "known_error": "On oxides and halides with a U in our tests, it told rightly whether a magnet has a net moment or is an antiferromagnet in 158 of 184, missed measured ordered moments by 0.3 μB on average, and gave an order to 10 of 11 that really have none. Its competing phases and elements may have used any of our builds. Put on one zero, their energies agreed within 0.13 meV per atom in nine of ten, but about one magnetic run in fifty ended in another state."}, "notes": ["The moments are spins alone, and a site's is that within a sphere whose radius is about 0.4 of its atom's shortest bond.", "A label such as F1 counts that element's sites, in the structure's order.", "In our tests on five chlorides and bromides, the gap in r²SCAN with a U was up to 1.5 eV too narrow. We have tested no fluoride, whose gap may be several eV too narrow."], "caution": "Some of these results are doubtful; see the notes after them.", "values": {"magnetic_order": "ferromagnetic", "kind_of_order_is_decided_in_this_method": false, "net_moment_μB_per_formula_unit": 3.0, "magnetisation_T": 0.28, "site_moments_μB": {"Co": 2.61, "F1": 0.03, "F2": 0.03, "F3": 0.03}, "list_of_orders": [{"order": "parallel spins", "energy_meV_per_magnetic_atom": 0}, {"order": "spins opposed in none of the Co–Co pairs at 5.32 Å, all at 5.47 Å and none at 5.78 Å", "energy_meV_per_magnetic_atom": 0.0}, {"order": "spins opposed in half of the Co–Co pairs at 5.32 Å, all at 5.47 Å and all at 5.78 Å", "energy_meV_per_magnetic_atom": 0.0}, {"order": "spins opposed in half of the Co–Co pairs at 5.32 Å, all at 5.47 Å and none at 5.78 Å", "energy_meV_per_magnetic_atom": 0.0}, {"order": "spins opposed in all of the Co–Co pairs at 5.32 Å, all at 5.47 Å and none at 5.78 Å", "energy_meV_per_magnetic_atom": 0.1}]}, "structure": {"cell": {"a": 5.475, "b": 5.779, "c": 8.929, "beta": 118.87}, "sites": [["Ca", "4e", 0.3101, 0.0899, 0.7668], ["Co", "2a", 0, 0, 0], ["F", "4e", 0.0595, 0.085, 0.231], ["F", "4e", 0.2628, 0.7192, 0.0972], ["F", "4e", 0.3577, 0.1741, 0.056]], "relaxed_in": "r²SCAN+U (U = 2.3 eV on Co)", "starting_structure": "a calculated one from the Alexandria database"}, "ground_state": {"method": "r²SCAN+U", "program": "dft", "energy_above_hull_meV_per_atom": 81}, "notes_on_the_results": {"notes": ["By their coarse meshes of k-points, the list's energies can be several meV off.", "The lowest orders that were compared lie within 1 meV per magnetic atom of each other, so in this method the crystal would order only below about 10 K, if at all, unless other pairs of spins couple more strongly.", "The magnetic order is undecided, since the lowest states are too close to rank with confidence. One of them has opposed spins and no net moment, and the values are for another.", "This is the lowest state found from nine collinear starts. The list's distances and energies, per Co, are from rougher runs with fewer k-points, on the structure relaxed from parallel spins. In the rougher runs, an opposed order at +0.1 meV per Co has a gap in r²SCAN+U that is 0.06 eV wider than parallel spins'. The list leaves out further states, from 0.0 up.", "The electrons with a U may settle in several states, and this is the lowest that a search found in this cell."]}}